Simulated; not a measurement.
{"formula": "Y2Rh4GaSi3", "space_group": "P-4m2", "property": "Bader charges", "method": {"name": "r²SCAN, with Bader's analysis of the density", "program": "our DFT code", "known_error": "In our tests on over 100 crystals, our DFT code's and VASP's mean charges of an element differed by 0.01 e in the median, and by about 0.3 e at most, in perchlorates, where our DFT code's match a calculation with all the electrons."}, "notes": ["Sites are numbered by element in the order of the structure's list, and are given only where an element's atoms differ by 0.05 e or more.", "A Bader charge is not an oxidation state: in a salt it's usually smaller, and in an alloy it also counts how the atoms share the space.", "Our own script averages the atoms' charges, and gives any maximum of the density on a bond between two like atoms of a non-metal or metalloid to those atoms.", "Electrons between the atoms, as in an electride, count as an atom's unless the density has a maximum there."], "values": {"mean_charges_e": {"Y": 1.8, "Rh": -1.3, "Ga": 0.3, "Si": 0.43}, "charges_of_unlike_sites_e": {"Rh1": -1.06, "Rh2": -1.07, "Rh3": -1.53, "Si1": 0.22, "Si2": 0.53}, "mean_basin_volumes_Å3": {"Y": 14.7, "Rh": 20.7, "Ga": 13.7, "Si": 13.6}}, "structure": {"cell": {"a": 4.116, "c": 9.829}, "sites": [["Y", "2g", 0, 0.5, 0.2527], ["Rh", "1a", 0, 0, 0], ["Rh", "1b", 0.5, 0.5, 0], ["Rh", "2g", 0, 0.5, 0.6357], ["Ga", "1c", 0.5, 0.5, 0.5], ["Si", "1d", 0, 0, 0.5], ["Si", "2g", 0, 0.5, 0.8728]], "relaxed_in": "r²SCAN", "starting_structure": "a calculated one from the Alexandria database"}, "ground_state": {"method": "r²SCAN", "program": "our DFT code", "energy_above_hull_meV_per_atom": 42, "magnetic_order": "none"}, "run_times": {"this_property": ["Our DFT code, r²SCAN single point with Bader charges (10 atoms, 576 k-points): 53 s on 4 vCPUs (AMD EPYC)."]}}